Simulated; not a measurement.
{"molecule": "Ta(NtBu)(NEt2)", "what": "The cross section and rate for the ionisation of (tert-butylimido)(diethylamido)tantalum by electrons, with its polarisability, in the gas", "formula": "C8H19N2Ta", "ligands": {"NtBu": "tert-butylimido", "NEt2": "diethylamido"}, "about": "Each species is calculated as one molecule in vacuum, in its lowest form found. Molecules are chosen to fill series, and some have never been made.", "series": ["The ions of Ta(NtBu)X, in the gas", "The ions of Ta(NtBu)(NEt2)ₙ, in the gas"], "method": {"structure": "The lowest form found of the neutral, a singlet, from starts that the learned potential OrbMol-v2 proposed. It was relaxed in ωB97X-D3(BJ), in PySCF.", "cross_section": "The binary-encounter-Bethe (BEB) model of Kim and Rudd (Phys. Rev. A 50, 3954), a formula with no fitted constant, on the binding and kinetic energies of Hartree–Fock orbitals from PySCF 2.15.1. Those are in def2-TZVP. The level with the largest share (87%) of the orbital that ωB97X-D3(BJ)'s ion lacks is moved to ωB97M-V's vertical ionisation energy, as is any that lies above that, and the others keep Hartree–Fock's energies, which are often too deep. The rates depend strongly on those levels, so they're rougher than the peak. It's the total over all the ions that a collision gives, but leaves out excitation followed by autoionisation. Orbitals of like energies are listed together. Atoms beyond Ne have that basis uncontracted, and SBKJC core potentials, after Huo and Kim (Chem. Phys. Lett. 319, 576). Ionisation from those cores is left out.", "on_G₀W₀'s_levels": "The same sum, on ωB97X-D3(BJ)'s orbitals in that basis, with their binding energies from PySCF's G₀W₀ (density-fitted, by analytic continuation), and with no level moved. Each estimates a band of the photoelectron spectrum, without spin–orbit coupling, though beyond about 20 eV a real band often breaks up into satellites. Levels that DFT puts deeper than 40 eV only keep DFT's energies, and are marked so. A level's make-up is Löwdin's, in the free atoms' orbitals. Each spin has levels of its own, which only roughly stand for the ion's multiplets.", "dipole_and_polarisability": "ωB97M-V without its VV10 term, in PySCF, with all electrons in x2c-TZVPPall and diffuse functions. The polarisability is the electronic part alone, from the dipole in small static fields."}, "checks_against_measurements": ["On 1 measured peak cross section of a transition metal's compound, BEB on Hartree–Fock's levels is off by 0.30 Å² (2.0%), but that is too few to judge. BEB on G₀W₀'s levels is off by 9.7%.", "The rates, and the cross sections away from the peak, aren't checked.", "On 23 measured first photoelectron bands of transition metals' compounds (mostly closed shells), G₀W₀ is off by a mean of 0.25 eV (2.6%) and at most 0.7 eV, which passes the limit of 5% that was set beforehand. Their deeper levels aren't checked.", "On 16 measured polarisabilities (of hydrides, halides, three metallocenes and OsO4), ωB97M-V is off by a mean of 0.31 Å³ (3.6%), which passes the limit of 6% that was set beforehand, as do its trends. It had no case like this one, so this counts as unchecked."], "vertical_ionisation_energy_eV": {"ωB97M-V": 6.11, "PBE0-D3(BJ)": 5.85, "r²SCAN-D4": 5.78, "B2GP-PLYP-D3(BJ)": 5.91}, "Hartree–Fock_orbitals_[binding_eV,kinetic_eV,electrons]": [[7.2, 21.2, 1, "moved to the ionisation energy"], [7.4, 22.5, 1], [9.9, 40.2, 4], [10.2, 41.0, 2], [12.5, 38.3, 2], [12.8, 33.3, 4], [13.3, 40.0, 2], [13.6, 28.7, 2], [13.6, 32.0, 2], [14.0, 33.5, 2], [14.5, 27.6, 6], [14.6, 29.0, 2], [15.8, 30.3, 4], [16.0, 31.4, 2], [16.2, 27.0, 4], [16.5, 31.5, 2], [17.8, 28.3, 2], [18.3, 27.2, 2], [19.5, 40.7, 2], [21.4, 37.7, 2], [23.8, 35.0, 2], [25.0, 34.7, 4], [26.1, 47.5, 2], [26.5, 39.5, 2], [28.3, 36.5, 2], [30.9, 42.1, 2], [32.7, 46.1, 2], [49.0, 46.8, 3], [49.8, 45.6, 3], [88.1, 35.9, 2], [305.7, 435.9, 16], [422.6, 601.9, 4]], "BEB_cross_section_Å²": {"8 eV": 0.632, "10 eV": 1.48, "12 eV": 2.82, "15 eV": 5.48, "20 eV": 11.9, "30 eV": 21.2, "50 eV": 28.9, "70 eV": 30.4, "100 eV": 29.5, "200 eV": 23.3, "500 eV": 13.7, "1000 eV": 8.27}, "its_peak": {"eV": 73, "Å²": 30.5}, "BEB_rate_coefficient_for_Maxwellian_electrons_m³_per_s": {"kT = 2 eV": {"value": 2e-15, "with_the_methods'_highest_and_lowest_ionisation_energies": [2e-15, 2.3e-15]}, "kT = 3 eV": {"value": 1e-14, "with_the_methods'_highest_and_lowest_ionisation_energies": [1e-14, 1.1e-14]}, "kT = 5 eV": {"value": 4.9e-14, "with_the_methods'_highest_and_lowest_ionisation_energies": [4.9e-14, 5.1e-14]}, "kT = 10 eV": {"value": 2.2e-13, "with_the_methods'_highest_and_lowest_ionisation_energies": [2.2e-13, 2.3e-13]}}, "on_G₀W₀'s_levels": {"G₀W₀_levels_[binding_eV,kinetic_eV,electrons,make-up]": [[6.1, 21.2, 2, "55% Ta 6s, 34% Ta 5d"], [9.0, 42.0, 4, "57% N 2p, 20% Ta 5d"], [9.2, 41.8, 2, "52% N 2p, 24% Ta 5d"], [11.5, 39.2, 2, "35% C 2p, 28% H 1s"], [11.9, 33.9, 4, "63% C 2p, 27% H 1s"], [12.1, 41.0, 2, "41% C 2p, 26% N 2p"], [12.9, 32.0, 6, "54% C 2p, 36% H 1s"], [13.6, 28.3, 6, "57% C 2p, 36% H 1s"], [13.8, 29.5, 2, "58% C 2p, 35% H 1s"], [14.6, 31.0, 4, "62% C 2p, 23% H 1s"], [14.8, 32.6, 2, "58% C 2p, 21% H 1s"], [15.0, 27.6, 4, "65% C 2p, 24% H 1s"], [15.1, 32.6, 2, "50% C 2p, 20% H 1s"], [16.3, 29.1, 2, "55% C 2p, 20% H 1s"], [16.7, 28.4, 2, "54% C 2p, 23% H 1s"], [17.4, 40.4, 2, "31% C 2p, 21% H 1s"], [19.1, 38.4, 2, "32% H 1s, 29% C 2p"], [21.2, 36.0, 2, "35% C 2s, 31% H 1s"], [22.1, 35.6, 4, "48% C 2s, 32% H 1s"], [22.3, 48.1, 2, "32% N 2s, 23% C 2s"], [23.1, 40.4, 2, "41% C 2s, 26% H 1s"], [24.6, 37.6, 2, "57% C 2s, 25% H 1s"], [26.2, 42.4, 2, "48% C 2s, 21% N 2s"], [27.7, 46.6, 2, "38% N 2s, 31% C 2s"], [44.6, 46.2, 6, "96% Ta 5p", "DFT's"], [78.9, 36.4, 2, "97% Ta 5s", "DFT's"], [279.8, 435.5, 16, "99% C 1s", "DFT's"], [391.6, 601.3, 4, "100% N 1s", "DFT's"]], "BEB_cross_section_Å²": {"8 eV": 1.05, "10 eV": 2.42, "12 eV": 4.09, "15 eV": 7.87, "20 eV": 15.6, "30 eV": 26.0, "50 eV": 33.9, "70 eV": 35.2, "100 eV": 33.8, "200 eV": 26.3, "500 eV": 15.3, "1000 eV": 9.21}, "its_peak": {"eV": 69, "Å²": 35.2}, "BEB_rate_coefficient_for_Maxwellian_electrons_m³_per_s": {"kT = 2 eV": 3e-15, "kT = 3 eV": 1.4e-14, "kT = 5 eV": 6.6e-14, "kT = 10 eV": 2.8e-13}, "agreement": "Its first level, at 6.11 eV, is 1% above ωB97M-V's vertical ionisation energy without its spin–orbit shift. Its peak is 16% above that on Hartree–Fock's levels, and its rate at kT = 3 eV is 44% above theirs."}, "in_ωB97M-V": {"dipole_moment_D": 2.76, "mean_polarisability_Å³": 28.7}, "atoms_in_ωB97X-D3(BJ)_Å": "Ta 0.000 0.000 0.000; C 3.224 2.281 0.843; C 3.026 0.975 0.060; C 3.818 -0.163 0.721; C 3.475 1.159 -1.397; N 1.625 0.631 0.074; H 2.640 3.093 0.384; H 2.885 2.158 1.883; H 4.287 2.575 0.852; H 3.473 -0.315 1.756; H 3.671 -1.104 0.169; H 4.895 0.067 0.739; H 3.324 0.229 -1.966; H 2.886 1.954 -1.880; H 4.542 1.430 -1.447; C -1.899 -2.516 -2.222; C -1.267 -2.302 -0.849; N 0.077 -1.723 -0.883; C 1.149 -2.535 -1.438; C 1.556 -3.695 -0.532; H -2.929 -2.894 -2.119; H -1.924 -1.573 -2.789; H -1.332 -3.253 -2.811; H -1.924 -1.611 -0.266; H -1.276 -3.238 -0.265; H 0.859 -2.914 -2.435; H 2.008 -1.868 -1.596; H 1.872 -3.316 0.452; H 2.394 -4.255 -0.977; H 0.728 -4.406 -0.376", "run_times": ["ωB97X-D3(BJ) relaxations of a neutral species, with its vibrations, and its single points in four functionals and with spin–orbit coupling, and its ions at that structure, its Hartree–Fock orbitals and its dipole in small fields, in PySCF (30 atoms): 4,938 s on 16 vCPUs (AMD EPYC).", "ωB97X-D3(BJ) single points of a neutral and its cation, with the neutral's Hartree–Fock orbitals and G0W0 levels, in PySCF (30 atoms): 965 s on 16 vCPUs (AMD EPYC)."]}